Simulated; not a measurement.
{"formula": "Hg3O2(SO4)", "space_group": "P3_1", "property": "effective masses", "method": {"name": "r²SCAN without spin–orbit coupling or phonons, as the bare bands' conductivity masses, averaged over each edge's carriers at 300 K", "program": "The DFT code and BoltzTraP2 26.3.1"}, "notes": ["A carrier's mass is the harmonic mean over directions.", "The distance to the next band is the least at one k-point, among the states within 0.1 eV of the edge.", "Spin–orbit coupling on its heavy atoms can change the masses markedly."], "caution": "Some of these results are doubtful; see the notes after them.", "values": {"electron_mass_mₑ": 0.38, "electron_masses_by_direction_mₑ": {"in the ab plane": 0.34, "along c": 0.53}, "electron_density_of_states_mass_mₑ": 0.39, "effective_density_of_conduction_states_at_300_K_per_cm3": 6e+18, "conduction_bottom_at": "Γ", "distance_to_the_next_conduction_band_eV": 1.4, "hole_mass_mₑ": 2.9, "hole_masses_by_direction_mₑ": {"in the ab plane": 2.1, "along c": 8.9}, "hole_density_of_states_mass_mₑ": 5.7, "effective_density_of_valence_states_at_300_K_per_cm3": 3.4e+20, "valence_top_at": "L", "distance_to_the_next_valence_band_eV": 0.01}, "structure": {"cell": {"a": 7.066, "c": 10.226}, "sites": [["Hg", "3a", 0, 0.2967, 0], ["Hg", "3a", 0.1908, 0.689, 0.3455], ["Hg", "3a", 0.5007, 0.3099, 0.9873], ["S", "3a", 0.0088, 0.7789, -0.0038], ["O", "3a", 0.0604, 0.266, 0.2558], ["O", "3a", 0.0762, 0.6746, 0.0982], ["O", "3a", 0.1149, 0.0124, 0.3921], ["O", "3a", 0.1509, 0.6703, 0.6203], ["O", "3a", 0.392, 0.2515, 0.2355], ["O", "3a", 0.4761, 0.3289, 0.7131]], "relaxed_in": "r²SCAN", "starting_structure": "a measured one from the Crystallography Open Database"}, "ground_state": {"method": "r²SCAN", "program": "dft", "energy_above_hull_meV_per_atom": 0, "magnetic_order": "none"}, "notes_on_the_results": {"notes": ["The gap of these bands, 1.02 eV, is well under HSE06's with spin–orbit coupling, 2.07, so their edges may be other states than the real ones, or have other shapes.", "The remaining notes are on the crystal's structure and ground state.", "At its size, the gap in r²SCAN is typically 20 to 40% too narrow, by our tests, and can be under half the real one."], "on_the_method": {"known_error": "These bands' gap is far from HSE06's, which our tests don't cover, and a light band's mass can then be off by a factor of two or more."}}, "run_times": {"this_property": ["r²SCAN single point with band energies, 6 runs (30 atoms, 24 k-points): from 15 s (bands at 17 k-points) to 2.5 min (bands at 320 k-points) on 16 vCPUs (AMD EPYC), summing to 8.5 min.", "BoltzTraP2, band interpolation and Boltzmann transport (30 atoms, 7 bands, 491 irreducible k-points): 21 s on 4 vCPUs (AMD EPYC).", "Together these used 2.3 vCPU-hours."]}}